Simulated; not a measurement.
{"formula": "C8H8Cl2CoN4S2", "space_group": "C2/c", "property": "relaxed structure and formation energy", "method": {"name": "r²SCAN+rVV10", "program": "dft", "known_error": "On molecular and organic crystals with hydrogen in our tests, none with a Hubbard U, it put 14 formation energies 0.1 eV per atom below their measured enthalpies, and made volumes 5% too small, on average. Its competing phases and elements may have used any of our builds. Put on one zero, their energies agreed within 0.13 meV per atom in nine of ten, but about one magnetic run in fifty ended in another state."}, "notes": ["DFT took every step of the relaxation. No distortion of lower symmetry was looked for, except any that an order of spins or orbitals brings, so the crystal may be unstable against one.", "The hull is built from a list of measured and predicted phases of these elements, in the same method. Most of those were relaxed by a learned potential and then loosely by DFT, which in a few left the potential's cell as it was.", "In our tests the cohesive energies of 22 transition metals missed by 0.4 eV per atom on average, and a compound carries its elements' errors in proportion.", "The formation energy leaves out zero-point energy, which matters with so much hydrogen, and in our tests those of compounds rich in N–H bonds lay 0.06 to 0.19 eV per atom below their measured enthalpies.", "The cohesive energy is relative to free atoms, and not to free molecules.", "An organic compound can lie far above the hull and still keep, since its bonds change only over high barriers.", "The groups are judged by their atoms' distances, and leave out bonds to metals.", "A label such as C1 counts that element's sites, in the structure's order.", "Our list of phases has no other structure of this formula, so none was compared.", "Without a U, the gap in r²SCAN+rVV10 of a compound with moments on an open d shell can be several times too narrow.", "r²SCAN+rVV10 can choose the wrong magnetic order, or give one to a crystal that really has none."], "caution": "Some of these results are doubtful; see the notes after them.", "structure": {"cell": {"a": 12.446, "b": 8.075, "c": 13.728, "beta": 115.48}, "sites": [["Co", "4e", 0, 0.1344, 0.25], ["C", "8f", 0.0426, 0.2339, 0.9613], ["C", "8f", 0.0556, 0.3327, 0.5908], ["C", "8f", 0.0648, 0.1816, 0.0647], ["C", "8f", 0.095, 0.334, 0.4355], ["N", "8f", -0.0027, 0.2273, 0.1136], ["N", "8f", 0.1196, 0.3817, 0.5387], ["H", "8f", 0.0861, 0.3758, 0.6732], ["H", "8f", 0.0971, 0.1944, 0.9219], ["H", "8f", 0.1377, 0.0984, 0.11], ["H", "8f", 0.1962, 0.4496, 0.5814], ["S", "8f", 0.1716, 0.3998, 0.3685], ["Cl", "8f", 0.156, 0.0522, 0.7927]], "relaxed_in": "r²SCAN+rVV10", "before_relaxation": {"source": "a measured one from the Crystallography Open Database", "space_group": "C2/c", "cell": {"a": 12.369, "b": 8.305, "c": 13.92, "beta": 115.01}, "sites": [["Co", "4e", 0, 0.147, 0.25], ["C", "8f", 0.044, 0.2312, 0.9601], ["C", "8f", 0.0533, 0.3258, 0.5902], ["C", "8f", 0.0668, 0.1825, 0.0622], ["C", "8f", 0.0918, 0.332, 0.4364], ["N", "8f", 0.0005, 0.2284, 0.1115], ["N", "8f", 0.1174, 0.3758, 0.5386], ["H", "8f", 0.08, 0.36, 0.661], ["H", "8f", 0.091, 0.19, 0.927], ["H", "8f", 0.134, 0.119, 0.104], ["H", "8f", 0.179, 0.432, 0.574], ["S", "8f", 0.1669, 0.3977, 0.369], ["Cl", "8f", 0.1574, 0.039, 0.7942]]}}, "values": {"formation_energy_eV_per_atom": -0.148, "energy_above_hull_meV_per_atom": 255, "cohesive_energy_eV_per_atom": 4.68, "band_gap_eV": 1.71, "gap_is_direct": false, "least_direct_gap_eV": 1.73, "density_g_per_cm3": 1.89, "volume_Å3_per_atom": 12.46, "magnetic_order": "ferromagnetic", "kind_of_order_is_decided_in_this_method": false, "net_moment_μB_per_formula_unit": 3.0, "covalent_groups_of_non_metals_per_formula_unit": {"C4H4N2S": 2}, "dimensions_of_bonding": 0, "is_polar": false, "nearest_neighbours_Å": {"N–H": 1.04, "C–H": 1.08, "C–N": 1.33, "C–S": 1.67, "Co–N": 2.0, "H–Cl": 2.08}, "neighbours": {"Co": "2 N at 2.00 Å (136° apart) and 2 Cl at 2.32 Å [CoN₂Cl₂, with angles of 99, 109 and 136°]", "C1": "1 H at 1.08 Å and 2 C at 1.38 and 1.39 Å (C–C–C 117°)", "C2 and C3": "1 H at 1.08 Å, 1 N at 1.33 to 1.34 Å and 1 C at 1.38 to 1.39 Å (N–C–C 120 to 123°)", "C4": "2 N at 1.36 and 1.37 Å (117° apart) and 1 S at 1.67 Å", "N1": "2 C at 1.33 and 1.36 Å (120° apart) and 1 Co at 2.00 Å", "N2": "1 H at 1.04 Å and 2 C at 1.34 and 1.37 Å (C–N–C 123°)", "H1, H2 and H3": "1 C at 1.08 Å", "H4": "1 N at 1.04 Å, facing 1 Cl at 2.08 Å (N–H···Cl 162°)", "S": "1 C at 1.67 Å", "Cl": "1 H at 2.08 Å (bonded to another atom) and 1 Co at 2.32 Å"}, "lowest_mixture_of_other_formulas": [{"formula": "NH4Cl", "space_group": "P-43m", "share_of_atoms": 0.48, "formation_energy_eV_per_atom": -0.706, "structure_is_from": "the Materials Project"}, {"formula": "C", "share_of_atoms": 0.32}, {"formula": "CoS2", "space_group": "Pa-3", "share_of_atoms": 0.12, "formation_energy_eV_per_atom": -0.504, "structure_is_from": "the Materials Project"}, {"formula": "N2", "space_group": "P4_2/mnm", "share_of_atoms": 0.08, "formation_energy_eV_per_atom": -0.047, "structure_is_from": "the Materials Project"}], "energy_above_that_mixture_meV_per_atom": 255}, "measured": ["Measured at 295 K: a = 12.369 Å, b = 8.305 Å, c = 13.920 Å and β = 115.01° (Shi et al., Acta Crystallographica E, 2004; COD 2204444). The relaxed volume is 3.9% smaller. In the measured cell, the relaxed fractional coordinates put every atom but H within 0.12 Å of its measured place, and every H within 0.25 Å. A measured place of H is often rough, above all where it was found with X-rays, which hardly see H and put it too near the atom that it is bonded to."], "notes_on_the_results": {"notes": ["Another state ties with parallel spins, which are shown by convention.", "The strongest bonds, judged by their lengths, form separate CoC₈N₄H₈S₂Cl₂ groups, and the shortest contact between those is H–Cl at 2.08 Å. Between atoms other than H it is N–Cl at 3.08 Å.", "Started from a learned potential's guess instead, DFT ends with 30 of the 50 atoms over 0.15 Å from the places that are given, by up to 0.35 Å for Co, in a cell that is strained by up to 4%, and with other spins. That is 213 meV higher for all 50 atoms together, though on another k-mesh.", "The formation energy is relative to ferromagnetic fcc Co (lower in r²SCAN+rVV10 than its usual form), graphite, N₂ molecules, H₂ molecules, orthorhombic S₈ and Cl₂ molecules.", "The magnetic order is undecided, since the lowest states are too close to rank with confidence. The spins lie 7.2 Å or more apart and hardly couple, so they would be paramagnetic at all but the lowest temperatures.", "The gap depends on the order: in r²SCAN+rVV10 and on the same k-points, another state, with opposed spins and no net moment, has a gap that is 0.12 eV wider.", "The band gap is indirect, from Γ to the zone-boundary point k = (1, 0, 0). Both edges of the gap belong to the minority spin. The least direct gap within one spin lies at the zone-boundary point k = (1, 0, 0). Here k is in the reciprocal axes of the conventional cell."]}, "run_times": {"relaxation_and_ground_state": ["The learned potential PET-OMat, first guess at the structure, which DFT may not use (50 atoms): 17 s on 4 vCPUs (Intel Xeon).", "r²SCAN+rVV10 single point, 31 runs: from 4 s (50 atoms, 15 k-points, light settings) to 37 s (100 atoms, 8 k-points, spin-polarised, light settings) on 16 vCPUs, summing to 7.8 min.", "r²SCAN+rVV10 relaxation, 9 runs (spin-polarised): from 24 s (50 atoms, 32 k-points, 2 steps) to 76 s (100 atoms, 36 k-points, 2 steps) on 16 vCPUs, summing to 7.2 min.", "r²SCAN+rVV10 single point with band energies, 2 runs (50 atoms, 72 k-points, spin-polarised): 20 s (bands at 10 k-points) and 99 s (bands at 52 k-points) on 16 vCPUs.", "Together these used 4.5 vCPU-hours."]}}